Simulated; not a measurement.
{"formula": "Ba2CaCl6", "space_group": "Immm", "property": "band gap", "method": {"name": "HSE06, without phonons or spin–orbit coupling, but for the values that name the coupling", "program": "dft"}, "notes": ["Coordinates of k are in the reciprocal axes of the conventional cell."], "values": {"band_gap_eV": 6.54, "gap_type": "direct", "valence_top_at": "zone-boundary point k = (0, 0, 1)", "conduction_bottom_at": "zone-boundary point k = (0, 0, 1)", "least_direct_gap_eV": 6.54, "band_gap_with_spin_orbit_eV": 6.54}, "structure": {"cell": {"a": 5.041, "b": 7.127, "c": 14.874}, "sites": [["Ba", "4i", 0, 0, 0.3358], ["Ca", "2a", 0, 0, 0], ["Cl", "4h", 0, 0.2711, 0.5], ["Cl", "8l", 0, 0.2399, 0.1577]], "relaxed_in": "r²SCAN+rVV10", "starting_structure": "a calculated one from the Alexandria database"}, "ground_state": {"method": "r²SCAN+rVV10", "program": "dft", "energy_above_hull_meV_per_atom": 45, "band_gap_eV": 5.61, "magnetic_order": "none"}, "notes_on_the_results": {"notes": ["Spin–orbit coupling doesn't change the gap in r²SCAN on this structure, and so is taken not to change HSE06's."], "on_the_method": {"known_error": "In our tests on 19 halides to which it gave over 6 eV, HSE06 was 2 eV narrower than the measured gap on average."}}, "run_times": {"this_property": ["HSE06 single point with band energies (9 atoms, 32 k-points, bands at 4 k-points): 10 s on 16 vCPUs (Intel Xeon).", "r²SCAN single point, 2 runs (9 atoms): 9 s (48 k-points) and 14 s (144 k-points) on 4 vCPUs (Intel Xeon).", "r²SCAN single point with band energies, 2 runs (9 atoms, 48 k-points): 9 s (bands at 9 k-points) and 19 s (bands at 42 k-points) on 4 vCPUs (Intel Xeon).", "r²SCAN+SOC single point with band energies (9 atoms, 48 k-points, with a search for the band edges over many further k-points): 19 s on 16 vCPUs (Intel Xeon).", "Together these used 11 vCPU-minutes.", "Of these, the runs added for a study of the band edges with spin–orbit coupling (methods run: r²SCAN, r²SCAN+SOC) used 8.5 vCPU-minutes.", "A calculation may also rest on runs that weren't added for it."]}}